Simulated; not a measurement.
{"formula": "Sr3Ag2Si4", "space_group": "C2/m", "property": "electric field gradients and quadrupole couplings", "method": {"name": "r²SCAN", "program": "dft", "known_error": "In our tests on 74 crystals, 83 quadrupole couplings of various elements lay typically 10% from the measured ones, and within 25% four times in five, though small ones can be far off."}, "notes": ["The gradients are for atoms at rest. Vzz is the tensor's principal value of largest size. A coupling is the size of eQVzz/h, for the isotope's tabulated quadrupole moment Q (Stone, IAEA, INDC(NDS)-0833, 2021). A site's number counts its element's sites in the structure's order."], "caution": "Some of these results are doubtful; see the notes after them.", "structure": {"cell": {"a": 11.978, "b": 4.182, "c": 8.845, "beta": 97.58}, "sites": [["Sr", "2a", 0, 0, 0], ["Sr", "4i", 0.3341, 0, 0.3322], ["Ag", "4i", 0.389, 0, 0.7225], ["Si", "4i", 0.0507, 0, 0.3976], ["Si", "4i", 0.2787, 0, 0.9441]], "relaxed_in": "r²SCAN", "starting_structure": "a calculated one from the Alexandria database"}, "values": {"sites": {"Sr1": {"Vzz_1e21_V_per_m2": 1.2, "asymmetry": 0.04, "Vzz_axis": "at 57° to its shortest bond (to Si)", "isotope": "87Sr", "quadrupole_coupling_size_MHz": 8.84, "highest_NQR_line_MHz": 1.47}, "Sr2": {"Vzz_1e21_V_per_m2": -1.54, "asymmetry": 0.47, "Vzz_axis": "at 42° to its shortest bond (to Si)", "isotope": "87Sr", "quadrupole_coupling_size_MHz": 11.4, "highest_NQR_line_MHz": 1.86}, "Ag": {"Vzz_1e21_V_per_m2": 14.0, "asymmetry": 0.54}, "Si1": {"Vzz_1e21_V_per_m2": 0.96, "asymmetry": 0.48}, "Si2": {"Vzz_1e21_V_per_m2": 2.66, "asymmetry": 0.12}}}, "ground_state": {"method": "r²SCAN", "program": "dft", "energy_above_hull_meV_per_atom": 53, "magnetic_order": "none"}, "notes_on_the_results": {"notes": ["At Sr1, a coarser mesh of k-points changes the gradient by 5%.", "At Ag, Si1 and Si2, a coarser mesh of k-points may change the gradient by up to a quarter, or by 0.04 × 10²¹ V/m² where it is small."]}, "run_times": {"this_property": ["r²SCAN single point with electric field gradients, 2 runs (9 atoms): 13 s (810 k-points) and 34 s (1,920 k-points) on 16 vCPUs (AMD EPYC)."]}}